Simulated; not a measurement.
{"formula": "TlHg3Sb2Br3", "space_group": "Pbcm", "property": "Mössbauer parameters", "of": {"nucleus": "121Sb"}, "method": {"name": "r²SCAN+rVV10", "program": "dft", "known_error": "In our tests its isomer shifts missed 16 measured ones by 0.5 mm/s on average, and its quadrupole couplings missed 83 measured ones of various elements, three of them Sb's, by 10% in the median."}, "notes": ["The parameters are for atoms at rest. Velocities are for the γ ray of 37.13 keV. The coupling is eQVzz, for the ground level's tabulated quadrupole moment Q of −543 mb (Stone, IAEA, INDC(NDS)-0833, 2021).", "The isomer shift is against InSb, from the density at the nucleus by a straight line that is fitted to the measured shifts of 16 sites. In our tests that line put InSb itself at +0.47 mm/s, and not at zero. How well it ranks similar crystals hasn't been tested.", "Spin–orbit coupling is left out, which can move the gradients at and beside Tl, Hg and Sb. In our tests it moved some heavy elements' by next to nothing, and Bi's in Bi₂Se₃ by over half.", "The remaining notes are on the crystal's structure and ground state.", "Without spin–orbit coupling, the gap in r²SCAN+rVV10 of a halide of Tl or Pb is typically about 10% too narrow."], "structure": {"cell": {"a": 6.626, "b": 13.177, "c": 13.145}, "sites": [["Tl", "4d", 0.0088, 0.2465, 0.25], ["Hg", "4a", 0, 0, 0], ["Hg", "4c", 0.4625, 0.25, 0], ["Hg", "4d", 0.4612, 0.4866, 0.25], ["Sb", "8e", 0.3704, 0.0597, 0.5563], ["Br", "4c", 0.8987, 0.25, 0], ["Br", "4d", 0.1023, 0.9954, 0.25], ["Br", "4d", 0.4625, 0.7057, 0.25]], "relaxed_in": "r²SCAN+rVV10", "starting_structure": "a measured one from the Crystallography Open Database"}, "values": {"sites": {"Sb": {"isomer_shift_mm_per_s": 0.23, "quadrupole_coupling_mm_per_s": -6.16, "Vzz_1e21_V_per_m2": 14.1, "asymmetry": 0.28, "Vzz_axis": "towards a neighbouring Sb"}}}, "ground_state": {"method": "r²SCAN+rVV10", "program": "dft", "energy_above_hull_meV_per_atom": 0, "magnetic_order": "none"}, "notes_on_the_results": {"notes": ["By Löwdin's projections, Sb's valence shell holds 1.74 s and 3.71 p electrons, of which the p orbital along the axis of Vzz holds 1.03 electrons, and the two across it 1.34 each on average. These counts move charge from anions to cations, so they compare only between sites with like neighbours, and to about 0.03 electron. In our tests such counts followed large changes of a gradient, but not always those of about 10%. In a few test crystals an s electron was worth about −19 mm/s of shift, and a p electron +1."]}, "run_times": {"this_property": ["r²SCAN+rVV10 single point with electric field gradients (36 atoms, 32 k-points): 36 s on 16 vCPUs (AMD EPYC).", "r²SCAN+rVV10 single point (36 atoms, 32 k-points): 67 s on 16 vCPUs (Intel Xeon).", "Together these used 27 vCPU-minutes."]}}